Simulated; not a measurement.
{"formula": "MoAlGe", "space_group": "P3_212", "property": "electric field gradients and quadrupole couplings", "method": {"name": "r²SCAN", "program": "dft", "known_error": "In our tests on 74 crystals, 83 quadrupole couplings of various elements lay typically 10% from the measured ones, and within 25% four times in five, though small ones can be far off."}, "notes": ["The gradients are for atoms at rest. Vzz is the tensor's principal value of largest size. A coupling is the size of eQVzz/h, for the isotope's tabulated quadrupole moment Q (Stone, IAEA, INDC(NDS)-0833, 2021)."], "caution": "Some of these results are doubtful; see the notes after them.", "values": {"sites": {"Mo": {"Vzz_1e21_V_per_m2": -5.18, "asymmetry": 0.09, "isotope": "95Mo", "quadrupole_coupling_size_MHz": 2.75, "highest_NQR_line_MHz": 0.825}, "Al": {"Vzz_1e21_V_per_m2": -2.35, "asymmetry": 0.25, "Vzz_axis": "at 71° to its shortest bond (to Ge)", "isotope": "27Al", "quadrupole_coupling_size_MHz": 8.34, "highest_NQR_line_MHz": 2.47}, "Ge": {"Vzz_1e21_V_per_m2": -5.61, "asymmetry": 0.04, "isotope": "73Ge", "quadrupole_coupling_size_MHz": 26.6, "highest_NQR_line_MHz": 4.43}}}, "structure": {"cell": {"a": 4.818, "c": 6.677}, "sites": [["Mo", "3a", 0.1637, 0.8363, "2/3"], ["Al", "3a", 0.5007, 0.4993, "2/3"], ["Ge", "3a", 0.8296, 0.1704, "2/3"]], "relaxed_in": "r²SCAN", "starting_structure": "a calculated one from the Materials Project"}, "ground_state": {"method": "r²SCAN", "program": "dft", "energy_above_hull_meV_per_atom": 0, "magnetic_order": "none"}, "notes_on_the_results": {"notes": ["By Löwdin's projections, Al's p orbital along the axis of Vzz holds 0.79 electrons, and the two across it 0.66 each on average. These counts move charge from anions to cations, so they compare only between sites with like neighbours, and to about 0.03 electron. In our tests an imbalance of under 0.2 electron followed the gradient poorly.", "At Mo and Ge, a coarser mesh of k-points may change the gradient by up to a quarter, or by 0.04 × 10²¹ V/m² where it is small."]}, "run_times": {"this_property": ["r²SCAN single point with electric field gradients, 2 runs (9 atoms): 14 s (1,690 k-points) and 24 s (3,072 k-points) on 16 vCPUs (AMD EPYC).", "r²SCAN single point (9 atoms, 648 k-points): 21 s on 4 vCPUs (AMD EPYC).", "Together these used 12 vCPU-minutes."]}}